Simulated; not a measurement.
{"step": "CH2CHCHC* → CHCHCHC* + H*", "face": "Rh(100)", "about": "Part of a network of reactions for the thermal atomic layer deposition of Rh on itself. The slab was cut from the crystal at rev-vdW-DF2's lattice (a = 3.811 Å), and is 7.6 Å thick, with its lowest 60% of atoms held. In rev-vdW-DF2 its surface energy is 14% above that of the lowest face that was tried, (111). In rev-vdW-DF2's tests of this slab with Cl, CO and an adatom, a finer k-mesh than the energies' moved an energy of adsorption by up to 0.01 eV (0.6%), a wider cell (where the site was the same) by 0.007 eV (0.4%), and more held layers by 0.02 eV (1.1%), where the percentages are of those energies' mean size.", "method": "Plane-wave PAW DFT in our DFT code. rev-vdW-DF2 made the structures and vibrations, from starts that learned potentials proposed, and r²SCAN+rVV10, optB88-vdW and RPBE are single points on those structures. optB88-vdW is close kin to rev-vdW-DF2, so their agreement shows little, and RPBE has no dispersion, so it binds large fragments too weakly. A star marks what is adsorbed. Each fragment is alone in its cell on a clean face, where a film that grows is crowded and rough. Energies are electronic, with no zero-point energy unless they say so. The slab is Rh80, with its lowest 48 atoms held, in a cell of 1.16 nm² by 25 Å, with a dipole correction. Its k-mesh is 2×2 shifted for structures and 3×3 for energies, which are extrapolated from a Gaussian smearing of 0.2 eV. Each energy had a search for lower electronic states. rev-vdW-DF2's also tested for a magnet, and the other methods have spin only where it found one. Wavenumbers are with the slab held still, so by the reduced mass the stretch of a bond to one of its atoms is too low, by up to about half where that atom is much the lighter. Reactants and products are each at their lowest found, and apart, from runs that aren't among those timed here. Atoms count as bonded within 1.22 times the sum of their covalent radii plus 0.1 Å, and hollows of different stacking aren't told apart.", "search": "The learned potential PET-MAD began 18 scans and 40 guesses with the bonds half made, and refined the lowest, which it also tried at 24 other places. Another learned potential climbed from 32 copies of the lowest tops. DFT tried 2 of the lowest paths, and a lower one may exist. Moves between sites and conformers are taken to be faster than the step. One calculator jumped between all these structures, which is the likely cause of any warning on its trajectory's energy.", "known_errors": ["Against 15 barriers of small molecules on Ru, Rh, Ir and NiAl, derived from measurements (three are those of functionals that match molecular beams, one of them RPBE), the mean absolute error was 0.41 eV (46% of the mean size) in rev-vdW-DF2, 0.50 (55%) in r²SCAN+rVV10, 0.35 (39%) in optB88-vdW and 0.16 (18%) in RPBE. On average rev-vdW-DF2 put the 7 from the gas 0.56 eV (77%) too low, the 5 splittings on the surface 0.29 eV (31%) too low and the 3 recombinations 0.28 eV (22%) too high. In rev-vdW-DF2, 29 differences between them of over 0.2 eV (0.87 on average) were 58% off, and 86% had the right sign. So rev-vdW-DF2 missed our pass mark (0.2 eV and 25%, with differences under 50% off and 85% right in sign). RPBE met it. Trends between faces are barely tested. No measured case had a halogen, a precursor or a large ligand, or was on Mo or a silicide.", "A random 162 steps were searched again on PET-MAD alone, about three times as hard and from another seed. In rev-vdW-DF2 its top was over 0.1 eV lower (about 14% of a typical barrier) in 24, and that much higher in 11. Only 10 of the lower ones were converged saddles that lead to the products, and those were at most 0.5 eV lower.", "As a test of the program alone, VASP made r²SCAN+rVV10 single points on the same structures for 1099 steps of smaller fragments without spin. Its barriers differed from our DFT code's by a mean 0.004 eV (0.6% of their mean size), and by at most 0.03."], "outcome": "The top is a saddle that was converged on DFT's forces, with a negative curvature along its mode. DFT relaxations from its two sides gave the structures before and after it. Those could stop at 0.05 eV/Å, so either may be a shelf and no true minimum.", "top_above_the_reactants_eV": {"rev-vdW-DF2": 0.36, "r²SCAN+rVV10": 0.35, "optB88-vdW": 0.41, "RPBE": 0.41, "range": "0.06 eV, 16% of their mean size (0.06 eV without RPBE)"}, "reaction_energy_eV": {"rev-vdW-DF2": -0.16, "r²SCAN+rVV10": -0.21, "optB88-vdW": -0.12, "RPBE": -0.1, "range": "0.11 eV, 75% of their mean size (0.09 eV without RPBE)", "signs": "agree"}, "rates": {"about": "By transition-state theory, at kT/h over the highest in free energy of the top and the two sides, with no tunnelling, diffusion or count of equivalent paths. Where two fragments meet, a constant is per site, and is to be multiplied by both coverages. The adsorbate's atoms vibrate harmonically on a rigid slab, with imaginary modes and those under 50 cm⁻¹ raised to that, which understates the entropy of what is loosely bound.", "°C": [200, 300, 400], "forward": {"rev-vdW-DF2_zero_point_change_to_the_top_eV": -0.13, "rev-vdW-DF2_prefactor_over_the_top_at_300_°C_per_s": "7.4e+12", "log10_rate_constant_per_s": {"rev-vdW-DF2": [10.3, 10.8, 11.2], "r²SCAN+rVV10": [10.4, 10.9, 11.2], "optB88-vdW": [9.7, 10.3, 10.8], "RPBE": [9.8, 10.4, 10.8], "range": [0.7, 0.6, 0.4], "range_without_RPBE": [0.7, 0.6, 0.4]}}, "backward": {"rev-vdW-DF2_zero_point_change_to_the_top_eV": 0.01, "rev-vdW-DF2_prefactor_over_the_top_at_300_°C_per_s": "6.9e+12", "log10_rate_constant_per_s": {"rev-vdW-DF2": [7.1, 8.2, 8.9], "r²SCAN+rVV10": [6.7, 7.8, 8.6], "optB88-vdW": [7.1, 8.1, 8.8], "RPBE": [7.3, 8.3, 9.0], "range": [0.6, 0.5, 0.4], "range_without_RPBE": [0.4, 0.4, 0.3]}}}, "in_rev-vdW-DF2": {"apart": {"CH2CHCHC*": "C to 4 Rh; C to 1 Rh (×2); C to 2 Rh; H to 1 Rh", "CHCHCHC*": "C to 4 Rh; C to 1 Rh (×2); C to 2 Rh", "H*": "H to 2 Rh"}, "along_the_path": {"before": {"eV_against_the_top_on_the_structures_mesh": -0.36, "parting_C6–H8_Å": 1.14, "bonded": "C to 4 Rh; C to 1 Rh (×2); C to 2 Rh; H to 1 Rh"}, "top": {"eV_against_the_top_on_the_structures_mesh": 0.0, "parting_C6–H8_Å": 1.62, "bonded": "C to 4 Rh; C to 1 Rh (×2); C to 2 Rh; H to 1 Rh"}, "after": {"eV_against_the_top_on_the_structures_mesh": -0.56, "parting_C6–H8_Å": 2.88, "bonded": "C to 4 Rh; C to 1 Rh (×2); C to 2 Rh; H to 2 Rh"}}, "at_the_top": {"bonds_to_the_slab_Å": {"C1–Rh(s)": [2.07, 2.13, 2.13, 2.16], "C2–Rh(s)": [2.15], "C4–Rh(s)": [2.23], "C6–Rh(s)": [2.04, 2.1], "H8–Rh(s)": [1.62]}, "own_bonds_Å": {"C1–C2": 1.45, "C2–H3": 1.09, "C2–C4": 1.44, "C4–H5": 1.1, "C4–C6": 1.49, "C6–H7": 1.1}, "bader_charge_e": -0.55, "bader_charges_e": {"C1": -0.4, "C2": -0.06, "H3": 0.07, "C4": -0.07, "H5": 0.06, "C6": -0.19, "H7": 0.06, "H8": -0.02}, "work_function_eV": {"clean": 5.37, "with_it": 4.84}, "d_band_centre_of_the_bonded_atoms_when_clean_eV": -1.69, "largest_move_of_a_slab_atom_Å": 0.2, "wavenumbers_cm-1": "789i 186 231 287 317 379 395 446 489 535 680 776 829 891 964 1057 1085 1110 1288 1299 1857 2921 3019 3052", "structure_Å": "C1 0.00 0.00 1.01; C2 -0.71 -0.67 2.07; H3 -0.24 -1.38 2.76; C4 -2.13 -0.45 2.07; H5 -2.76 -1.07 2.72; C6 -2.59 0.90 1.63; H7 -2.50 1.67 2.41; H8 -4.20 0.75 1.69; Rh(s) 1.32 -1.36 0.04; Rh(s) 1.30 1.31 0.08; Rh(s) -1.42 -1.41 0.18; Rh(s) -1.35 1.36 0.07; Rh(s) -4.05 1.29 0.17"}}, "run_times": ["a search for a fragment's poses with the learned potential PET-MAD (88 atoms): 740 s on 16 vCPUs (Intel Xeon).", "a search for a step's saddles with the learned potential PET-MAD (88 atoms): 531 s on 16 vCPUs (AMD EPYC).", "rev-vdW-DF2 search for a saddle and its ends in our DFT code, with the learned potential PET-MAD choosing the steps (88 atoms): 869 s on 16 vCPUs (AMD EPYC).", "rev-vdW-DF2 relaxation of a slab in our DFT code (80 atoms): 67 s on 16 vCPUs (Intel Xeon).", "rev-vdW-DF2 single point on a slab in our DFT code, with a search for lower electronic states, 3 runs (80 to 88 atoms): 36 to 527 s each on 16 vCPUs (AMD EPYC).", "r²SCAN+rVV10 single point on a slab in our DFT code, with a search for lower electronic states, 2 runs (80 to 88 atoms): 157 to 444 s each on 16 vCPUs (AMD EPYC, Intel Xeon).", "optB88-vdW single point on a slab in our DFT code, with a search for lower electronic states, 2 runs (80 to 88 atoms): 129 to 146 s each on 16 vCPUs (Intel Xeon).", "RPBE single point on a slab in our DFT code, with a search for lower electronic states, 2 runs (80 to 88 atoms): 114 to 153 s each on 16 vCPUs (Intel Xeon).", "searches for saddles and their ends with a learned potential, and not DFT (88 atoms): 12 s on one shared H100.", "rev-vdW-DF2 force constants of an adsorbate by finite differences in our DFT code, 2 runs (88 atoms): 589 to 1,087 s each on 16 vCPUs (AMD EPYC, Intel Xeon)."]}